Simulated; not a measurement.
{"material": "amorphous Al₀.₈Nd₀.₂O₁.₅ on GaN", "family": "amorphous insulators on GaN and silicon carbide", "design": {"channel": "GaN", "host": "Al", "guest": "Nd", "share": 0.2, "nitrogen": 0}, "what": "one periodic stack of amorphous Al₀.₈Nd₀.₂O₁.₅ and GaN(0001), with two interfaces", "formula": "Al40Ga120Nd10H18N120O84", "method": "Quenched from the melt with the learned potential PET-MAD, and partly relaxed in r²SCAN (our DFT code) with the channel's inner planes held. The barriers use this stack's line-up, HSE06 edges for the channel, and dielectric-dependent PBE0 edges for the vibrating glass. The channel is two mirrored halves, whose backs are capped with hydrogen and face each other across a gap.", "check_against_measurements": {"summary": "Barriers for holes were compared with 18 photoemission values from three groups, mostly of simple oxides on GaN. A change of insulator within one group's values was 0.63 eV off, against 1.03 eV for predicting no change, but among the metal oxides alone it was hardly better than predicting no change. Barriers for electrons failed the same check (1.6 eV off, no better than no change), and oxynitrides, the interface's own dipole and the other properties are unchecked.", "properties": {"barrier for holes": {"bar": "missed, with an error in a change of 0.63 eV, where 0.5 was allowed and predicting no change gives 1.03", "least_change_taken_as_resolved": "0.65 eV"}}, "failed": {"barrier for electrons": "an error in a change of 1.63 eV, against a bar of 0.50 and 1.60 for predicting no change"}}, "known_limit": "Against 12 measured cases on GaN and SiC, ten of this method's conduction edges were within about 0.8 eV, as often high as low. MgO's was about 3 eV too low, and that of an oxide of Al and Ti 1.5 eV too high. So a change in the barrier for electrons between insulators was no better than predicting none. Where our DFT code holds a lanthanide's 4f shell in the core, it uses pslibrary's PAW files with an added f projector. That projector was set by agreement with VASP, so a repeat in VASP isn't wholly independent.", "caveats": ["The learned potential treated Nd as La. DFT has Nd with its 4f shell in the core, so the edges leave out any 4f levels.", "By our own rule, a cell is partly crystallised if its cations' strongest Bragg peak is over half a perfect crystal's. Glassy ones have 0.15 to 0.4 of it, and some lie between.", "The hybrid's gaps of these glasses can miss those of real films by about 2 eV either way. Silica's is 9.9 eV against a measured 8.9 (Afanas'ev and Stesmans, 2000), and MgO's barriers on GaN are 2.3 eV for holes and 0.1 for electrons, against a measured 1.2 and 2.8 (Supardan and colleagues, 2019)."], "against_photoemission": "This very pair wasn't compared. In the check's Al₂O₃ on GaN, the insulator's conduction edge over the channel's valence edge is 0.13 eV above the median of 3 series of measurements (whose values span 0.8 eV), and the barrier for holes is within 0.1 eV of the median of 2 series of measurements (whose values span 0.8 eV). This design may miss by another amount.", "quench_ps": 13.8, "partly_crystallised": false, "strongest_bragg_peak_of_the_cations": 0.261, "barriers_ev": {"electrons": 1.967, "holes": 1.606}, "r2scan_gap_at_one_k_point_ev": 2.23, "largest_force_left_ev_angstrom": 0.88, "structure_from_learned_potential": {"lattice_angstrom": [[9.567, 5.524, 0.0], [-9.567, 5.524, 0.0], [0.0, 0.0, 47.134]], "sites_fractional": [["Ga", 0.998, 0.4993, 0.5944], ["Ga", 0.1626, 0.8281, 0.5958], ["Ga", 0.0019, 0.9983, 0.5971], ["Ga", 0.1644, 0.3314, 0.594], ["Ga", 0.3328, 0.6621, 0.5948], ["Ga", 0.3317, 0.1618, 0.5943], ["Ga", 0.4997, 0.4922, 0.5973], ["Ga", 0.6693, 0.8296, 0.5938], ["Ga", 0.4997, 0.9918, 0.5938], ["Ga", 0.662, 0.3308, 0.5912], ["Ga", 0.8325, 0.6641, 0.5944], ["Ga", 0.8322, 0.1671, 0.5949], ["N", 0.166, 0.6645, 0.582], ["N", 0.3318, 0.9928, 0.5823], ["N", 0.1662, 0.165, 0.5816], ["N", 0.3355, 0.4968, 0.5821], ["N", 0.5006, 0.8281, 0.5805], ["N", 0.4939, 0.3286, 0.5801], ["N", 0.6641, 0.6594, 0.5817], ["N", 0.8362, 0.0015, 0.5827], ["N", 0.6644, 0.1612, 0.5808], ["N", 0.8319, 0.4972, 0.5808], ["N", 0.9992, 0.8312, 0.5813], ["N", 0.9962, 0.3325, 0.5809], ["Ga", 0.1669, 0.6668, 0.5402], ["Ga", 0.3329, 0.9988, 0.5403], ["Ga", 0.1663, 0.1662, 0.5403], ["Ga", 0.3345, 0.4997, 0.5405], ["Ga", 0.5, 0.8325, 0.5397], ["Ga", 0.4983, 0.3333, 0.5394], ["Ga", 0.6658, 0.6648, 0.5403], ["Ga", 0.8345, 0.0005, 0.5406], ["Ga", 0.6667, 0.1655, 0.5396], ["Ga", 0.8338, 0.5004, 0.5396], ["Ga", 0.0001, 0.8335, 0.5403], ["Ga", 0.9994, 0.3333, 0.5398], ["N", 0.0, 0.5, 0.5266], ["N", 0.1667, 0.8333, 0.5266], ["N", 0.0, 0.0, 0.5266], ["N", 0.1667, 0.3333, 0.5266], ["N", 0.3333, 0.6667, 0.5266], ["N", 0.3333, 0.1667, 0.5266], ["N", 0.5, 0.5, 0.5266], ["N", 0.6667, 0.8333, 0.5266], ["N", 0.5, 0.0, 0.5266], ["N", 0.6667, 0.3333, 0.5266], ["N", 0.8333, 0.6667, 0.5266], ["N", 0.8333, 0.1667, 0.5266], ["Ga", 0.0, 0.5, 0.4851], ["Ga", 0.1667, 0.8333, 0.4851], ["Ga", 0.0, 0.0, 0.4851], ["Ga", 0.1667, 0.3333, 0.4851], ["Ga", 0.3333, 0.6667, 0.4851], ["Ga", 0.3333, 0.1667, 0.4851], ["Ga", 0.5, 0.5, 0.4851], ["Ga", 0.6667, 0.8333, 0.4851], ["Ga", 0.5, 0.0, 0.4851], ["Ga", 0.6667, 0.3333, 0.4851], ["Ga", 0.8333, 0.6667, 0.4851], ["Ga", 0.8333, 0.1667, 0.4851], ["N", 0.1667, 0.6667, 0.4715], ["N", 0.3333, 1.0, 0.4715], ["N", 0.1667, 0.1667, 0.4715], ["N", 0.3333, 0.5, 0.4715], ["N", 0.5, 0.8333, 0.4715], ["N", 0.5, 0.3333, 0.4715], ["N", 0.6667, 0.6667, 0.4715], ["N", 0.8333, 1.0, 0.4715], ["N", 0.6667, 0.1667, 0.4715], ["N", 0.8333, 0.5, 0.4715], ["N", 0.0, 0.8333, 0.4715], ["N", 1.0, 0.3333, 0.4715], ["Ga", 0.1667, 0.6667, 0.43], ["Ga", 0.3333, 1.0, 0.43], ["Ga", 0.1667, 0.1667, 0.43], ["Ga", 0.3333, 0.5, 0.43], ["Ga", 0.5, 0.8333, 0.43], ["Ga", 0.5, 0.3333, 0.43], ["Ga", 0.6667, 0.6667, 0.43], ["Ga", 0.8333, 1.0, 0.43], ["Ga", 0.6667, 0.1667, 0.43], ["Ga", 0.8333, 0.5, 0.43], ["Ga", 0.0, 0.8333, 0.43], ["Ga", 1.0, 0.3333, 0.43], ["N", 0.0, 0.5, 0.4164], ["N", 0.1667, 0.8333, 0.4164], ["N", 0.0, 0.0, 0.4164], ["N", 0.1667, 0.3333, 0.4164], ["N", 0.3333, 0.6667, 0.4164], ["N", 0.3333, 0.1667, 0.4164], ["N", 0.5, 0.5, 0.4164], ["N", 0.6667, 0.8333, 0.4164], ["N", 0.5, 0.0, 0.4164], ["N", 0.6667, 0.3333, 0.4164], ["N", 0.8333, 0.6667, 0.4164], ["N", 0.8333, 0.1667, 0.4164], ["Ga", 0.0, 0.5, 0.3749], ["Ga", 0.1667, 0.8333, 0.3749], ["Ga", 0.0, 0.0, 0.3749], ["Ga", 0.1667, 0.3333, 0.3749], ["Ga", 0.3333, 0.6667, 0.3749], ["Ga", 0.3333, 0.1667, 0.3749], ["Ga", 0.5, 0.5, 0.3749], ["Ga", 0.6667, 0.8333, 0.3749], ["Ga", 0.5, 0.0, 0.3749], ["Ga", 0.6667, 0.3333, 0.3749], ["Ga", 0.8333, 0.6667, 0.3749], ["Ga", 0.8333, 0.1667, 0.3749], ["N", 0.1667, 0.6667, 0.3613], ["N", 0.3333, 1.0, 0.3613], ["N", 0.1667, 0.1667, 0.3613], ["N", 0.3333, 0.5, 0.3613], ["N", 0.5, 0.8333, 0.3613], ["N", 0.5, 0.3333, 0.3613], ["N", 0.6667, 0.6667, 0.3613], ["N", 0.8333, 1.0, 0.3613], ["N", 0.6667, 0.1667, 0.3613], ["N", 0.8333, 0.5, 0.3613], ["N", 0.0, 0.8333, 0.3613], ["N", 1.0, 0.3333, 0.3613], ["H", 0.3333, 1.0, 0.3396], ["H", 0.1667, 0.1667, 0.3396], ["H", 0.3333, 0.5, 0.3396], ["H", 0.5, 0.8333, 0.3396], ["H", 0.6667, 0.6667, 0.3396], ["H", 0.6667, 0.1667, 0.3396], ["H", 0.8333, 0.5, 0.3396], ["H", 0.0, 0.8333, 0.3396], ["H", 1.0, 0.3333, 0.3396], ["Ga", 0.0069, 0.5018, 0.0015], ["Ga", 0.1715, 0.8315, 0.9983], ["Ga", 0.0068, 0.9988, 0.002], ["Ga", 0.1725, 0.3328, 0.0019], ["Ga", 0.3375, 0.6684, 0.0004], ["Ga", 0.3359, 0.1654, 0.0017], ["Ga", 0.5027, 0.4998, 0.0007], ["Ga", 0.6729, 0.8348, 0.0022], ["Ga", 0.5052, 0.9995, 0.9996], ["Ga", 0.6653, 0.3309, 0.9964], ["Ga", 0.8377, 0.6687, 0.9975], ["Ga", 0.839, 0.1689, 0.0016], ["N", 0.1715, 0.6686, 0.0142], ["N", 0.3371, 0.9977, 0.0128], ["N", 0.1698, 0.1666, 0.0149], ["N", 0.3361, 0.5017, 0.0139], ["N", 0.5051, 0.8342, 0.0142], ["N", 0.5038, 0.333, 0.014], ["N", 0.6706, 0.6666, 0.0133], ["N", 0.8387, 0.0019, 0.0145], ["N", 0.6708, 0.1683, 0.0125], ["N", 0.8349, 0.4982, 0.0114], ["N", 0.0052, 0.8304, 0.0134], ["N", 0.005, 0.3337, 0.0143], ["Ga", 0.1676, 0.6676, 0.0553], ["Ga", 0.3334, 0.999, 0.0547], ["Ga", 0.1671, 0.1667, 0.0559], ["Ga", 0.3341, 0.5008, 0.0553], ["Ga", 0.5004, 0.8336, 0.0553], ["Ga", 0.5012, 0.3334, 0.055], ["Ga", 0.6675, 0.6664, 0.055], ["Ga", 0.8341, 0.0004, 0.0557], ["Ga", 0.6669, 0.1675, 0.0545], ["Ga", 0.8326, 0.4995, 0.0539], ["Ga", 0.0006, 0.8319, 0.0548], ["Ga", 0.0008, 0.3335, 0.0557], ["N", 0.0, 0.5, 0.0687], ["N", 0.1667, 0.8333, 0.0687], ["N", 0.0, 0.0, 0.0687], ["N", 0.1667, 0.3333, 0.0687], ["N", 0.3333, 0.6667, 0.0687], ["N", 0.3333, 0.1667, 0.0687], ["N", 0.5, 0.5, 0.0687], ["N", 0.6667, 0.8333, 0.0687], ["N", 0.5, 0.0, 0.0687], ["N", 0.6667, 0.3333, 0.0687], ["N", 0.8333, 0.6667, 0.0687], ["N", 0.8333, 0.1667, 0.0687], ["Ga", 0.0, 0.5, 0.1102], ["Ga", 0.1667, 0.8333, 0.1102], ["Ga", 0.0, 0.0, 0.1102], ["Ga", 0.1667, 0.3333, 0.1102], ["Ga", 0.3333, 0.6667, 0.1102], ["Ga", 0.3333, 0.1667, 0.1102], ["Ga", 0.5, 0.5, 0.1102], ["Ga", 0.6667, 0.8333, 0.1102], ["Ga", 0.5, 0.0, 0.1102], ["Ga", 0.6667, 0.3333, 0.1102], ["Ga", 0.8333, 0.6667, 0.1102], ["Ga", 0.8333, 0.1667, 0.1102], ["N", 0.1667, 0.6667, 0.1238], ["N", 0.3333, 1.0, 0.1238], ["N", 0.1667, 0.1667, 0.1238], ["N", 0.3333, 0.5, 0.1238], ["N", 0.5, 0.8333, 0.1238], ["N", 0.5, 0.3333, 0.1238], ["N", 0.6667, 0.6667, 0.1238], ["N", 0.8333, 1.0, 0.1238], ["N", 0.6667, 0.1667, 0.1238], ["N", 0.8333, 0.5, 0.1238], ["N", 0.0, 0.8333, 0.1238], ["N", 1.0, 0.3333, 0.1238], ["Ga", 0.1667, 0.6667, 0.1653], ["Ga", 0.3333, 1.0, 0.1653], ["Ga", 0.1667, 0.1667, 0.1653], ["Ga", 0.3333, 0.5, 0.1653], ["Ga", 0.5, 0.8333, 0.1653], ["Ga", 0.5, 0.3333, 0.1653], ["Ga", 0.6667, 0.6667, 0.1653], ["Ga", 0.8333, 1.0, 0.1653], ["Ga", 0.6667, 0.1667, 0.1653], ["Ga", 0.8333, 0.5, 0.1653], ["Ga", 0.0, 0.8333, 0.1653], ["Ga", 1.0, 0.3333, 0.1653], ["N", 0.0, 0.5, 0.1789], ["N", 0.1667, 0.8333, 0.1789], ["N", 0.0, 0.0, 0.1789], ["N", 0.1667, 0.3333, 0.1789], ["N", 0.3333, 0.6667, 0.1789], ["N", 0.3333, 0.1667, 0.1789], ["N", 0.5, 0.5, 0.1789], ["N", 0.6667, 0.8333, 0.1789], ["N", 0.5, 0.0, 0.1789], ["N", 0.6667, 0.3333, 0.1789], ["N", 0.8333, 0.6667, 0.1789], ["N", 0.8333, 0.1667, 0.1789], ["Ga", 0.0, 0.5, 0.2204], ["Ga", 0.1667, 0.8333, 0.2204], ["Ga", 0.0, 0.0, 0.2204], ["Ga", 0.1667, 0.3333, 0.2204], ["Ga", 0.3333, 0.6667, 0.2204], ["Ga", 0.3333, 0.1667, 0.2204], ["Ga", 0.5, 0.5, 0.2204], ["Ga", 0.6667, 0.8333, 0.2204], ["Ga", 0.5, 0.0, 0.2204], ["Ga", 0.6667, 0.3333, 0.2204], ["Ga", 0.8333, 0.6667, 0.2204], ["Ga", 0.8333, 0.1667, 0.2204], ["N", 0.1667, 0.6667, 0.234], ["N", 0.3333, 1.0, 0.234], ["N", 0.1667, 0.1667, 0.234], ["N", 0.3333, 0.5, 0.234], ["N", 0.5, 0.8333, 0.234], ["N", 0.5, 0.3333, 0.234], ["N", 0.6667, 0.6667, 0.234], ["N", 0.8333, 1.0, 0.234], ["N", 0.6667, 0.1667, 0.234], ["N", 0.8333, 0.5, 0.234], ["N", 0.0, 0.8333, 0.234], ["N", 1.0, 0.3333, 0.234], ["H", 0.3333, 1.0, 0.2556], ["H", 0.1667, 0.1667, 0.2556], ["H", 0.3333, 0.5, 0.2556], ["H", 0.5, 0.8333, 0.2556], ["H", 0.6667, 0.6667, 0.2556], ["H", 0.6667, 0.1667, 0.2556], ["H", 0.8333, 0.5, 0.2556], ["H", 0.0, 0.8333, 0.2556], ["H", 1.0, 0.3333, 0.2556], ["O", 0.1794, 0.3271, 0.9604], ["O", 0.6388, 0.3551, 0.7614], ["O", 0.1608, 0.5261, 0.7689], ["O", 0.9979, 0.5095, 0.6353], ["O", 0.2963, 0.1812, 0.8486], ["O", 0.1754, 0.8584, 0.8466], ["Al", 0.6043, 0.1472, 0.7063], ["O", 0.2456, 0.6355, 0.9123], ["O", 0.481, 0.1892, 0.8803], ["O", 0.8443, 0.6572, 0.6332], ["Al", 0.4125, 0.1876, 0.8214], ["O", 0.1437, 0.2806, 0.7746], ["O", 0.4221, 0.0358, 0.8307], ["O", 0.4474, 0.1143, 0.7259], ["Al", 0.0061, 0.7992, 0.8324], ["Al", 0.804, 0.3724, 0.7507], ["Al", 0.2211, 0.182, 0.7646], ["O", 0.9881, 0.4932, 0.8074], ["Al", 0.5166, 0.8378, 0.9486], ["O", 0.5399, 0.9853, 0.6337], ["O", 0.479, 0.4783, 0.9622], ["O", 0.1698, 0.8107, 0.9588], ["Al", 0.0638, 0.3674, 0.7929], ["O", 0.1423, 0.8217, 0.6365], ["O", 0.7705, 0.2881, 0.8478], ["Al", 0.3846, 0.3122, 0.8793], ["O", 0.3647, 0.1615, 0.7843], ["Al", 0.4418, 0.6455, 0.8397], ["O", 0.8726, 0.994, 0.9149], ["O", 0.355, 0.679, 0.6331], ["O", 0.5082, 0.7293, 0.6782], ["O", 0.8278, 0.6757, 0.959], ["Al", 0.0318, 0.3371, 0.9486], ["O", 0.1839, 0.011, 0.6862], ["O", 0.8741, 0.9355, 0.6919], ["O", 0.3606, 0.9134, 0.8893], ["O", 0.5788, 0.3334, 0.8268], ["Nd", 0.4131, 0.7651, 0.7221], ["O", 0.1743, 0.0192, 0.894], ["O", 0.0577, 0.4966, 0.9636], ["O", 0.884, 0.179, 0.9616], ["Al", 0.9473, 0.4729, 0.8993], ["Al", 0.1958, 0.4826, 0.888], ["O", 0.0764, 0.006, 0.7766], ["O", 0.1713, 0.7837, 0.7548], ["Al", 0.5635, 0.4457, 0.7402], ["O", 0.5505, 0.8391, 0.9111], ["O", 0.0274, 0.995, 0.6347], ["Al", 0.8838, 0.6379, 0.7197], ["Nd", 0.0129, 0.8465, 0.9266], ["Al", 0.6933, 0.6315, 0.8637], ["O", 0.0512, 0.4908, 0.8683], ["O", 0.3918, 0.3008, 0.6819], ["O", 0.3245, 0.5323, 0.8151], ["O", 0.9426, 0.662, 0.6846], ["Al", 0.6286, 0.7353, 0.7639], ["Al", 0.7535, 0.9627, 0.7125], ["O", 0.6635, 0.8167, 0.6325], ["O", 0.6961, 0.5507, 0.7149], ["O", 0.9132, 0.554, 0.7495], ["O", 0.1532, 0.1264, 0.7272], ["Nd", 0.4485, 0.1167, 0.9298], ["Al", 0.0331, 0.9685, 0.7081], ["Al", 0.6451, 0.3307, 0.8647], ["Al", 0.324, 0.176, 0.7095], ["Al", 0.6487, 0.1634, 0.6447], ["Al", 0.8536, 0.0105, 0.9508], ["O", 0.7665, 0.405, 0.8953], ["O", 0.8257, 0.2107, 0.6354], ["Al", 0.3331, 0.3242, 0.9494], ["O", 0.138, 0.3493, 0.6314], ["O", 0.0069, 0.626, 0.9195], ["O", 0.3884, 0.3064, 0.7389], ["O", 0.3303, 0.1384, 0.6339], ["O", 0.9961, 0.7386, 0.7959], ["Al", 0.7827, 0.1196, 0.7661], ["O", 0.7608, 0.2796, 0.7198], ["O", 0.0272, 0.3699, 0.9127], ["O", 0.9667, 0.8191, 0.7312], ["O", 0.9765, 0.9436, 0.8303], ["O", 0.6218, 0.2933, 0.6287], ["Al", 0.9138, 0.9565, 0.7961], ["Al", 0.3863, 0.7685, 0.8911], ["Al", 0.1717, 0.9948, 0.6489], ["O", 0.4041, 0.3166, 0.917], ["O", 0.6207, 0.9986, 0.7007], ["O", 0.2476, 0.7327, 0.8027], ["Al", 0.062, 0.8479, 0.7639], ["O", 0.3173, 0.1671, 0.963], ["Al", 0.0854, 0.6395, 0.7812], ["O", 0.6144, 0.102, 0.7722], ["O", 0.6043, 0.6561, 0.836], ["O", 0.6829, 0.8727, 0.9624], ["O", 0.4983, 0.4548, 0.6363], ["Al", 0.3188, 0.6326, 0.7884], ["O", 0.4556, 0.8186, 0.8409], ["O", 0.6358, 0.3132, 0.9577], ["O", 0.0529, 0.3607, 0.6818], ["O", 0.8486, 0.6559, 0.8466], ["O", 0.2933, 0.5366, 0.713], ["O", 0.9009, 0.3038, 0.7689], ["Nd", 0.6672, 0.5049, 0.9296], ["Nd", 0.318, 0.4782, 0.667], ["Al", 0.5142, 0.8157, 0.6463], ["O", 0.5741, 0.4539, 0.8744], ["Al", 0.5041, 0.1703, 0.7622], ["O", 0.3663, 0.6138, 0.8735], ["Al", 0.1604, 0.6568, 0.9425], ["O", 0.7836, 0.7924, 0.7835], ["O", 0.2311, 0.3415, 0.881], ["Al", 0.9494, 0.3954, 0.8389], ["Nd", 0.7274, 0.7101, 0.6693], ["O", 0.5133, 0.9887, 0.96], ["O", 0.5745, 0.5575, 0.767], ["Nd", 0.6641, 0.0516, 0.8313], ["O", 0.3536, 0.7019, 0.9616], ["Al", 0.7213, 0.8833, 0.8951], ["Al", 0.3009, 0.0179, 0.8695], ["Nd", 0.7259, 0.555, 0.8014], ["Al", 0.4814, 0.2865, 0.6517], ["O", 0.0098, 0.2815, 0.8273], ["Al", 0.318, 0.8501, 0.8299], ["O", 0.6481, 0.8023, 0.7296], ["O", 0.8135, 0.0413, 0.7955], ["Nd", 0.0396, 0.1253, 0.8646], ["O", 0.7646, 0.9848, 0.8643], ["O", 0.8583, 0.0895, 0.7366], ["O", 0.5642, 0.1907, 0.6735], ["O", 0.7337, 0.7285, 0.8951], ["Al", 0.9904, 0.6588, 0.6496], ["O", 0.9878, 0.9861, 0.9634], ["Al", 0.9941, 0.3499, 0.6478], ["Nd", 0.0787, 0.338, 0.728], ["O", 0.4727, 0.7408, 0.7704]]}, "structure_after_r2scan": {"lattice_angstrom": [[9.567, 5.524, 0.0], [-9.567, 5.524, 0.0], [0.0, 0.0, 47.134]], "sites_fractional": [["Ga", 0.9971, 0.4998, 0.5949], ["Ga", 0.1617, 0.8285, 0.5962], ["Ga", 0.0013, 0.999, 0.5972], ["Ga", 0.1641, 0.3325, 0.5944], ["Ga", 0.332, 0.662, 0.5956], ["Ga", 0.331, 0.162, 0.5944], ["Ga", 0.4988, 0.4931, 0.5977], ["Ga", 0.6685, 0.8295, 0.5944], ["Ga", 0.499, 0.9915, 0.5944], ["Ga", 0.6614, 0.3312, 0.5919], ["Ga", 0.8314, 0.6649, 0.5944], ["Ga", 0.831, 0.1674, 0.5954], ["N", 0.1654, 0.6647, 0.5824], ["N", 0.3314, 0.9929, 0.5825], ["N", 0.1661, 0.1662, 0.5817], ["N", 0.335, 0.4977, 0.5822], ["N", 0.4997, 0.8282, 0.581], ["N", 0.4937, 0.3293, 0.5804], ["N", 0.6632, 0.6601, 0.5818], ["N", 0.835, 0.0017, 0.583], ["N", 0.6634, 0.1614, 0.5811], ["N", 0.8313, 0.4973, 0.581], ["N", 0.999, 0.8318, 0.5813], ["N", 0.9952, 0.3328, 0.5813], ["Ga", 0.1669, 0.6669, 0.5406], ["Ga", 0.3329, 0.9987, 0.5405], ["Ga", 0.1663, 0.1666, 0.5405], ["Ga", 0.3345, 0.4999, 0.5408], ["Ga", 0.4999, 0.8325, 0.54], ["Ga", 0.4983, 0.3335, 0.5397], ["Ga", 0.6656, 0.6649, 0.5405], ["Ga", 0.8343, 0.0006, 0.5409], ["Ga", 0.6665, 0.1655, 0.5399], ["Ga", 0.8337, 0.5003, 0.5398], ["Ga", 0.0001, 0.8336, 0.5404], ["Ga", 0.9993, 0.3334, 0.5401], ["N", 0.0, 0.5, 0.5266], ["N", 0.1667, 0.8333, 0.5266], ["N", 0.0, 0.0, 0.5266], ["N", 0.1667, 0.3333, 0.5266], ["N", 0.3333, 0.6667, 0.5266], ["N", 0.3333, 0.1667, 0.5266], ["N", 0.5, 0.5, 0.5266], ["N", 0.6667, 0.8333, 0.5266], ["N", 0.5, 0.0, 0.5266], ["N", 0.6667, 0.3333, 0.5266], ["N", 0.8333, 0.6667, 0.5266], ["N", 0.8333, 0.1667, 0.5266], ["Ga", 0.0, 0.5, 0.4851], ["Ga", 0.1667, 0.8333, 0.4851], ["Ga", 0.0, 0.0, 0.4851], ["Ga", 0.1667, 0.3333, 0.4851], ["Ga", 0.3333, 0.6667, 0.4851], ["Ga", 0.3333, 0.1667, 0.4851], ["Ga", 0.5, 0.5, 0.4851], ["Ga", 0.6667, 0.8333, 0.4851], ["Ga", 0.5, 0.0, 0.4851], ["Ga", 0.6667, 0.3333, 0.4851], ["Ga", 0.8333, 0.6667, 0.4851], ["Ga", 0.8333, 0.1667, 0.4851], ["N", 0.1667, 0.6667, 0.4715], ["N", 0.3333, 1.0, 0.4715], ["N", 0.1667, 0.1667, 0.4715], ["N", 0.3333, 0.5, 0.4715], ["N", 0.5, 0.8333, 0.4715], ["N", 0.5, 0.3333, 0.4715], ["N", 0.6667, 0.6667, 0.4715], ["N", 0.8333, 1.0, 0.4715], ["N", 0.6667, 0.1667, 0.4715], ["N", 0.8333, 0.5, 0.4715], ["N", 0.0, 0.8333, 0.4715], ["N", 1.0, 0.3333, 0.4715], ["Ga", 0.1667, 0.6667, 0.43], ["Ga", 0.3333, 1.0, 0.43], ["Ga", 0.1667, 0.1667, 0.43], ["Ga", 0.3333, 0.5, 0.43], ["Ga", 0.5, 0.8333, 0.43], ["Ga", 0.5, 0.3333, 0.43], ["Ga", 0.6667, 0.6667, 0.43], ["Ga", 0.8333, 1.0, 0.43], ["Ga", 0.6667, 0.1667, 0.43], ["Ga", 0.8333, 0.5, 0.43], ["Ga", 0.0, 0.8333, 0.43], ["Ga", 1.0, 0.3333, 0.43], ["N", 0.0, 0.5, 0.4164], ["N", 0.1667, 0.8333, 0.4164], ["N", 0.0, 0.0, 0.4164], ["N", 0.1667, 0.3333, 0.4164], ["N", 0.3333, 0.6667, 0.4164], ["N", 0.3333, 0.1667, 0.4164], ["N", 0.5, 0.5, 0.4164], ["N", 0.6667, 0.8333, 0.4164], ["N", 0.5, 0.0, 0.4164], ["N", 0.6667, 0.3333, 0.4164], ["N", 0.8333, 0.6667, 0.4164], ["N", 0.8333, 0.1667, 0.4164], ["Ga", 0.0, 0.5, 0.3749], ["Ga", 0.1667, 0.8333, 0.3749], ["Ga", 0.0, 0.0, 0.3749], ["Ga", 0.1667, 0.3333, 0.3749], ["Ga", 0.3333, 0.6667, 0.3749], ["Ga", 0.3333, 0.1667, 0.3749], ["Ga", 0.5, 0.5, 0.3749], ["Ga", 0.6667, 0.8333, 0.3749], ["Ga", 0.5, 0.0, 0.3749], ["Ga", 0.6667, 0.3333, 0.3749], ["Ga", 0.8333, 0.6667, 0.3749], ["Ga", 0.8333, 0.1667, 0.3749], ["N", 0.1667, 0.6667, 0.3613], ["N", 0.3333, 1.0, 0.3613], ["N", 0.1667, 0.1667, 0.3613], ["N", 0.3333, 0.5, 0.3613], ["N", 0.5, 0.8333, 0.3613], ["N", 0.5, 0.3333, 0.3613], ["N", 0.6667, 0.6667, 0.3613], ["N", 0.8333, 1.0, 0.3613], ["N", 0.6667, 0.1667, 0.3613], ["N", 0.8333, 0.5, 0.3613], ["N", 0.0, 0.8333, 0.3613], ["N", 1.0, 0.3333, 0.3613], ["H", 0.3333, 1.0, 0.3396], ["H", 0.1667, 0.1667, 0.3396], ["H", 0.3333, 0.5, 0.3396], ["H", 0.5, 0.8333, 0.3396], ["H", 0.6667, 0.6667, 0.3396], ["H", 0.6667, 0.1667, 0.3396], ["H", 0.8333, 0.5, 0.3396], ["H", 0.0, 0.8333, 0.3396], ["H", 1.0, 0.3333, 0.3396], ["Ga", 0.0037, 0.5029, 0.002], ["Ga", 0.165, 0.8302, 0.9976], ["Ga", 0.0034, 0.0001, 0.0009], ["Ga", 0.17, 0.3346, 0.0014], ["Ga", 0.3397, 0.6711, 0.9996], ["Ga", 0.3346, 0.1666, 0.0004], ["Ga", 0.4995, 0.5007, 0.0001], ["Ga", 0.6698, 0.8373, 0.0018], ["Ga", 0.5015, 0.0006, 0.999], ["Ga", 0.6639, 0.3343, 0.9966], ["Ga", 0.8332, 0.6702, 0.9978], ["Ga", 0.8363, 0.1702, 0.0015], ["N", 0.1713, 0.6698, 0.0136], ["N", 0.3326, 0.9975, 0.0122], ["N", 0.1682, 0.1678, 0.014], ["N", 0.3336, 0.5018, 0.0139], ["N", 0.5045, 0.8387, 0.0146], ["N", 0.5013, 0.334, 0.0138], ["N", 0.6662, 0.6683, 0.0133], ["N", 0.8374, 0.004, 0.0143], ["N", 0.6681, 0.1698, 0.0122], ["N", 0.833, 0.5008, 0.0119], ["N", 0.0016, 0.8326, 0.0132], ["N", 0.0032, 0.3349, 0.0142], ["Ga", 0.1681, 0.6681, 0.0549], ["Ga", 0.3328, 0.9989, 0.0543], ["Ga", 0.167, 0.1667, 0.0553], ["Ga", 0.3338, 0.5008, 0.0551], ["Ga", 0.5004, 0.8343, 0.0553], ["Ga", 0.5007, 0.3335, 0.0548], ["Ga", 0.6667, 0.6666, 0.0548], ["Ga", 0.834, 0.0005, 0.0555], ["Ga", 0.6661, 0.1674, 0.0544], ["Ga", 0.832, 0.4999, 0.0541], ["Ga", 0.0002, 0.8325, 0.0546], ["Ga", 0.0007, 0.3336, 0.0556], ["N", 0.0, 0.5, 0.0687], ["N", 0.1667, 0.8333, 0.0687], ["N", 0.0, 0.0, 0.0687], ["N", 0.1667, 0.3333, 0.0687], ["N", 0.3333, 0.6667, 0.0687], ["N", 0.3333, 0.1667, 0.0687], ["N", 0.5, 0.5, 0.0687], ["N", 0.6667, 0.8333, 0.0687], ["N", 0.5, 0.0, 0.0687], ["N", 0.6667, 0.3333, 0.0687], ["N", 0.8333, 0.6667, 0.0687], ["N", 0.8333, 0.1667, 0.0687], ["Ga", 0.0, 0.5, 0.1102], ["Ga", 0.1667, 0.8333, 0.1102], ["Ga", 0.0, 0.0, 0.1102], ["Ga", 0.1667, 0.3333, 0.1102], ["Ga", 0.3333, 0.6667, 0.1102], ["Ga", 0.3333, 0.1667, 0.1102], ["Ga", 0.5, 0.5, 0.1102], ["Ga", 0.6667, 0.8333, 0.1102], ["Ga", 0.5, 0.0, 0.1102], ["Ga", 0.6667, 0.3333, 0.1102], ["Ga", 0.8333, 0.6667, 0.1102], ["Ga", 0.8333, 0.1667, 0.1102], ["N", 0.1667, 0.6667, 0.1238], ["N", 0.3333, 1.0, 0.1238], ["N", 0.1667, 0.1667, 0.1238], ["N", 0.3333, 0.5, 0.1238], ["N", 0.5, 0.8333, 0.1238], ["N", 0.5, 0.3333, 0.1238], ["N", 0.6667, 0.6667, 0.1238], ["N", 0.8333, 1.0, 0.1238], ["N", 0.6667, 0.1667, 0.1238], ["N", 0.8333, 0.5, 0.1238], ["N", 0.0, 0.8333, 0.1238], ["N", 1.0, 0.3333, 0.1238], ["Ga", 0.1667, 0.6667, 0.1653], ["Ga", 0.3333, 1.0, 0.1653], ["Ga", 0.1667, 0.1667, 0.1653], ["Ga", 0.3333, 0.5, 0.1653], ["Ga", 0.5, 0.8333, 0.1653], ["Ga", 0.5, 0.3333, 0.1653], ["Ga", 0.6667, 0.6667, 0.1653], ["Ga", 0.8333, 1.0, 0.1653], ["Ga", 0.6667, 0.1667, 0.1653], ["Ga", 0.8333, 0.5, 0.1653], ["Ga", 0.0, 0.8333, 0.1653], ["Ga", 1.0, 0.3333, 0.1653], ["N", 0.0, 0.5, 0.1789], ["N", 0.1667, 0.8333, 0.1789], ["N", 0.0, 0.0, 0.1789], ["N", 0.1667, 0.3333, 0.1789], ["N", 0.3333, 0.6667, 0.1789], ["N", 0.3333, 0.1667, 0.1789], ["N", 0.5, 0.5, 0.1789], ["N", 0.6667, 0.8333, 0.1789], ["N", 0.5, 0.0, 0.1789], ["N", 0.6667, 0.3333, 0.1789], ["N", 0.8333, 0.6667, 0.1789], ["N", 0.8333, 0.1667, 0.1789], ["Ga", 0.0, 0.5, 0.2204], ["Ga", 0.1667, 0.8333, 0.2204], ["Ga", 0.0, 0.0, 0.2204], ["Ga", 0.1667, 0.3333, 0.2204], ["Ga", 0.3333, 0.6667, 0.2204], ["Ga", 0.3333, 0.1667, 0.2204], ["Ga", 0.5, 0.5, 0.2204], ["Ga", 0.6667, 0.8333, 0.2204], ["Ga", 0.5, 0.0, 0.2204], ["Ga", 0.6667, 0.3333, 0.2204], ["Ga", 0.8333, 0.6667, 0.2204], ["Ga", 0.8333, 0.1667, 0.2204], ["N", 0.1667, 0.6667, 0.234], ["N", 0.3333, 1.0, 0.234], ["N", 0.1667, 0.1667, 0.234], ["N", 0.3333, 0.5, 0.234], ["N", 0.5, 0.8333, 0.234], ["N", 0.5, 0.3333, 0.234], ["N", 0.6667, 0.6667, 0.234], ["N", 0.8333, 1.0, 0.234], ["N", 0.6667, 0.1667, 0.234], ["N", 0.8333, 0.5, 0.234], ["N", 0.0, 0.8333, 0.234], ["N", 1.0, 0.3333, 0.234], ["H", 0.3333, 1.0, 0.2556], ["H", 0.1667, 0.1667, 0.2556], ["H", 0.3333, 0.5, 0.2556], ["H", 0.5, 0.8333, 0.2556], ["H", 0.6667, 0.6667, 0.2556], ["H", 0.6667, 0.1667, 0.2556], ["H", 0.8333, 0.5, 0.2556], ["H", 0.0, 0.8333, 0.2556], ["H", 1.0, 0.3333, 0.2556], ["O", 0.1723, 0.3301, 0.9595], ["O", 0.6304, 0.3557, 0.7613], ["O", 0.1453, 0.522, 0.7756], ["O", 0.9942, 0.5109, 0.6358], ["O", 0.2875, 0.1992, 0.8492], ["O", 0.178, 0.8835, 0.8465], ["Al", 0.5934, 0.144, 0.7069], ["O", 0.2134, 0.6363, 0.9156], ["O", 0.4627, 0.1798, 0.8789], ["O", 0.8398, 0.6578, 0.633], ["Al", 0.4021, 0.2025, 0.821], ["O", 0.1393, 0.2818, 0.774], ["O", 0.4283, 0.0572, 0.824], ["O", 0.4387, 0.1174, 0.7265], ["Al", 0.0014, 0.8152, 0.8333], ["Al", 0.7949, 0.3748, 0.7499], ["Al", 0.2152, 0.1842, 0.7636], ["O", 0.9327, 0.5064, 0.8073], ["Al", 0.5176, 0.8449, 0.9481], ["O", 0.5389, 0.9843, 0.6344], ["O", 0.4747, 0.4739, 0.9617], ["O", 0.1352, 0.7979, 0.9586], ["Al", 0.048, 0.3498, 0.7914], ["O", 0.138, 0.8221, 0.6369], ["O", 0.7508, 0.2936, 0.8476], ["Al", 0.3671, 0.3348, 0.8781], ["O", 0.3549, 0.1716, 0.7836], ["Al", 0.4419, 0.6859, 0.8441], ["O", 0.8544, 0.9892, 0.9135], ["O", 0.3545, 0.677, 0.6341], ["O", 0.5086, 0.7246, 0.6793], ["O", 0.8132, 0.6783, 0.9598], ["Al", 0.0233, 0.3407, 0.9478], ["O", 0.1782, 0.0112, 0.6864], ["O", 0.8602, 0.9238, 0.6921], ["O", 0.3298, 0.9237, 0.8961], ["O", 0.5672, 0.3517, 0.8268], ["Nd", 0.4129, 0.7613, 0.723], ["O", 0.1298, 0.0191, 0.8918], ["O", 0.0355, 0.4932, 0.9633], ["O", 0.8774, 0.1832, 0.9612], ["Al", 0.9067, 0.4547, 0.8987], ["Al", 0.1684, 0.496, 0.8873], ["O", 0.0671, 0.0095, 0.776], ["O", 0.1664, 0.7816, 0.758], ["Al", 0.556, 0.4492, 0.7406], ["O", 0.5352, 0.8409, 0.9099], ["O", 0.0286, 0.0006, 0.6347], ["Al", 0.8727, 0.6422, 0.7197], ["Nd", 0.9797, 0.8467, 0.9255], ["Al", 0.6914, 0.6413, 0.8663], ["O", 0.0183, 0.4951, 0.8683], ["O", 0.3828, 0.3027, 0.6812], ["O", 0.3644, 0.5628, 0.818], ["O", 0.9331, 0.665, 0.6845], ["Al", 0.6152, 0.7332, 0.767], ["Al", 0.7447, 0.9584, 0.7129], ["O", 0.6606, 0.8138, 0.633], ["O", 0.6851, 0.556, 0.7143], ["O", 0.8965, 0.5568, 0.7493], ["O", 0.1442, 0.1302, 0.7264], ["Nd", 0.4716, 0.1431, 0.9286], ["Al", 0.0252, 0.9688, 0.7078], ["Al", 0.6198, 0.3281, 0.864], ["Al", 0.3175, 0.1805, 0.7092], ["Al", 0.6448, 0.1637, 0.6455], ["Al", 0.8462, 0.0169, 0.9493], ["O", 0.7243, 0.3793, 0.8975], ["O", 0.8233, 0.2126, 0.6358], ["Al", 0.3257, 0.3239, 0.9482], ["O", 0.1398, 0.3562, 0.6317], ["O", 0.9548, 0.6097, 0.9184], ["O", 0.3801, 0.3123, 0.738], ["O", 0.3288, 0.1385, 0.6339], ["O", 0.9934, 0.756, 0.7971], ["Al", 0.7771, 0.1221, 0.7644], ["O", 0.7515, 0.2793, 0.7193], ["O", 0.0024, 0.3693, 0.9122], ["O", 0.9658, 0.8229, 0.7316], ["O", 0.9731, 0.9594, 0.831], ["O", 0.6198, 0.2949, 0.6294], ["Al", 0.9063, 0.9605, 0.7965], ["Al", 0.3545, 0.7788, 0.8967], ["Al", 0.1698, 0.9965, 0.6491], ["O", 0.3916, 0.3183, 0.9152], ["O", 0.6079, 0.9928, 0.7017], ["O", 0.2312, 0.7251, 0.8081], ["Al", 0.0607, 0.8535, 0.7642], ["O", 0.3222, 0.171, 0.9615], ["Al", 0.0763, 0.6441, 0.7852], ["O", 0.6114, 0.1062, 0.7714], ["O", 0.6092, 0.7245, 0.8527], ["O", 0.6821, 0.8838, 0.9626], ["O", 0.4958, 0.4585, 0.6369], ["Al", 0.3113, 0.633, 0.7923], ["O", 0.462, 0.8551, 0.8392], ["O", 0.6411, 0.3251, 0.9578], ["O", 0.0523, 0.3612, 0.6818], ["O", 0.8396, 0.669, 0.8465], ["O", 0.2817, 0.5339, 0.714], ["O", 0.8965, 0.3076, 0.7674], ["Nd", 0.6601, 0.512, 0.93], ["Nd", 0.3132, 0.4785, 0.6677], ["Al", 0.5136, 0.8137, 0.6475], ["O", 0.5614, 0.4635, 0.8743], ["Al", 0.4958, 0.1717, 0.763], ["O", 0.323, 0.6448, 0.8721], ["Al", 0.1003, 0.644, 0.9407], ["O", 0.7659, 0.793, 0.7883], ["O", 0.2178, 0.3644, 0.8812], ["Al", 0.9262, 0.4086, 0.8371], ["Nd", 0.7191, 0.7015, 0.6689], ["O", 0.5038, 0.992, 0.9591], ["O", 0.5747, 0.5597, 0.768], ["Nd", 0.6616, 0.0661, 0.8294], ["O", 0.3772, 0.6991, 0.9623], ["Al", 0.704, 0.8771, 0.8907], ["Al", 0.2752, 0.0261, 0.8732], ["Nd", 0.7383, 0.5556, 0.8], ["Al", 0.4768, 0.2877, 0.6519], ["O", 0.9994, 0.3051, 0.8267], ["Al", 0.3195, 0.8758, 0.8282], ["O", 0.6425, 0.8086, 0.7332], ["O", 0.8175, 0.057, 0.7948], ["Nd", 0.0215, 0.1293, 0.8661], ["O", 0.7672, 0.0099, 0.8645], ["O", 0.8557, 0.0939, 0.7351], ["O", 0.5554, 0.188, 0.6739], ["O", 0.7451, 0.7317, 0.8992], ["Al", 0.9845, 0.6601, 0.6498], ["O", 0.9808, 0.9919, 0.9621], ["Al", 0.9931, 0.3519, 0.648], ["Nd", 0.0738, 0.3392, 0.7279], ["O", 0.4543, 0.7362, 0.7705]]}, "definitions": "The barrier for holes is the channel's valence edge less the insulator's, and that for electrons is the insulator's conduction edge less the channel's. By our own rule, the glass's valence edge passes over one filled level for every 20 anions, which in oxides usually puts it 0.2 to 0.7 eV under the highest, and with nitrogen can put it further. Its conduction edge passes over up to as many empty levels that are spread over fewer than ten atoms.", "run_times": ["r²SCAN and HSE06 on the channel's crystal in our DFT code (4 atoms): 11 s on 16 vCPUs (Intel Xeon).", "melt, quench and vibrations of the glass with PET-MAD, 6 runs (115 atoms): 941 to 2,839 s each on 4 vCPUs (AMD EPYC, Intel Xeon).", "r²SCAN relaxation of the glass in our DFT code, 6 runs (115 atoms): 229 to 498 s each on 16 vCPUs (AMD EPYC, Intel Xeon).", "levels of the glass in our DFT code, once with HSE06 and twice with dielectric-dependent PBE0, 6 runs (115 atoms): 176 to 435 s each on 16 vCPUs (AMD EPYC, Intel Xeon).", "melt and quench of the insulator on the channel with PET-MAD, 10 runs (302 atoms): 724 to 2,618 s each on 16 vCPUs (AMD EPYC, Intel Xeon).", "r²SCAN relaxation of the stack in our DFT code, 10 runs (392 atoms): 469 to 1,526 s each on 16 vCPUs (AMD EPYC, Intel Xeon)."]}